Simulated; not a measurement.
{"title": "First ligand exchange, on α-cristobalite SiO₂(101) with 4.9 single silanols per nm²: SiMe(OMe)₃ binds at O–H and loses OMe as MeOH, helped by one H₂O from the gas, which passes the proton on", "sort": "first ligand exchange", "process": "Steps of this sort occur in a precursor's half-cycle of atomic layer deposition. These molecules and this surface are one of many combinations that were calculated for comparison, and need not be a working process.", "equation": "O–H* + SiMe(OMe)₃ + H₂O → O–SiMe(OMe)₂* + MeOH + H₂O", "notation": "A star marks what is bound to the surface. Me is methyl and OMe is methoxo. Energies from the gas include the helping molecule's own adsorption.", "surface": "α-cristobalite SiO₂(101) with 4.9 single silanols per nm²", "molecules": ["SiMe(OMe)₃, trimethoxy(methyl)silane", "H₂O, water", "MeOH, methanol"], "series": [{"series": "on α-cristobalite SiO₂(101) with 4.9 single silanols per nm²: SiMeL₃ binds at O–H and loses L as HL, helped by one H₂O from the gas, which passes the proton on", "what_changes": "the ligand L", "here": "OMe"}, {"series": "on α-cristobalite SiO₂(101) with 4.9 single silanols per nm²: a precursor of Si binds at O–H and loses OMe as MeOH, helped by one H₂O from the gas, which passes the proton on", "what_changes": "the rest of the precursor", "here": "SiMe(OMe)₃"}, {"series": "on α-cristobalite SiO₂(101) with 4.9 single silanols per nm²: SiMe(OMe)₃ binds at O–H and loses OMe as MeOH, with or without a helper, whose own adsorption counts in energies from the gas", "what_changes": "the helping molecule", "here": "one H₂O from the gas, which passes the proton on"}], "method": {"slab": "The slab was cut from the bulk crystal, with two sheets of tetrahedra. Its lowest layers are held at the bulk's places, and their cut bonds are capped with H. Its top was annealed with the learned potential PET-MAD-S 1.6, and r²SCAN+rVV10 then chose among several forms. The cell has r²SCAN+rVV10's own lattice constants. For this record DFT relaxed all but the 40 held atoms of the slab's 112 (Si₃₂H₁₆O₆₄), in a periodic cell of 12.86 by 12.86 Å at 99° (1.63 nm²) that is 27.5 Å high. Any DFT that went into making the slab beforehand, as for its lattice constants, was done in our DFT code, another plane-wave PAW code.", "dft": "Plane-wave PAW DFT in VASP 6.6.1, with a cutoff of 500 eV, the Γ point alone, Gaussian smearing of 0.01 eV and a dipole correction. Each gas is one molecule in a box, at the same cutoff. The PAW datasets are VASP's C_GW_new, H_GW, O_GW_new and Si, whose projectors are applied in real space on slabs. Structures were converged on r²SCAN+rVV10's own forces, to 0.03 eV/Å unless a doubt says otherwise, by our optimiser, in which a learned potential only chooses the next point. Each energy is then a single point from a fresh start, with its total moment held at a whole number. Where a closed shell on a slab had orbitals that polarise easily, or a narrow gap, a start with opposed moments was tried too, and a triplet if that won, if the gap was narrow or, in r²SCAN+rVV10, if one atom had filled and empty levels close together. A molecule with a small gap was tried at other total moments. Other methods began from r²SCAN+rVV10's moments, and on a slab kept an open shell's total. The lowest state is given, and that search can miss a lower one. The values in HSE06-D3(BJ), rev-vdW-DF2 and RPBE are such single points on r²SCAN+rVV10's structures, and not those methods' own minima or saddles. RPBE has no dispersion term, so can put a state that dispersion binds, as it does a large adsorbed molecule, far too high. Short launches in RPBE start each run, seed its spins, and print the charges of r²SCAN+rVV10's orbitals, which they then hold still. Their energies and forces, of which VASP can warn, aren't used.", "search": "Paths were searched with the potential PET-MAD (PET-MAD-S 1.6, learned from r²SCAN without spin), with D3(BJ) added. From 4 choices of reacting atoms it relaxed 224 poses with the bonds half made, tried to climb from 32 of them to saddles, and drove the bonds from 20 other starts, and found 42 paths, repeats included. A second learned potential made 192 further searches for saddles and relaxed 200 poses of the adsorbed gas. The path that is given began as the second potential's proposal. 10 of the lowest paths were then tried in DFT. The record gives one that runs downhill from the gas if there is one, and otherwise the lowest, preferring those without side reactions. Each saddle has a negative curvature in DFT, and was followed down on both sides. A lower path, or another reaction altogether, may exist. Any barrier between the gas and the path's start wasn't searched for in DFT.", "clusters": "A value “on a cluster” is the slab's in HSE06-D3(BJ), plus the named method's less HSE06-D3(BJ)'s on C4H18O5Si2, which is cut from each structure around the reacting atoms, with H on its 3 cut bonds. A gas is its own cluster. Those runs are PySCF's, all-electron and scalar-relativistic (X2C), with density fitting and no counterpoise correction. The functionals are in x2c-TZVPPall with added diffuse functions, and the VV10 and rVV10 terms are evaluated on densities that were converged without them. CCSD(T) is on restricted Hartree–Fock orbitals in x2c-TZVPPall, with a frozen core, and without the empty natural orbitals that MP2 and HSE06 hardly fill. MP2 adds those orbitals and the step to x2c-QZVPPall with diffuse functions, without extrapolating. Whatever the cluster leaves out, such as most of a molecule's binding by dispersion, stays the hybrid's. As a test of the cut, the change from r²SCAN+rVV10 to HSE06-D3(BJ) in the barrier differs by 0.03 eV between cluster and slab, or 3% of that value. In six other cases, ωB97M-V's values on a cluster lay a mean 0.07 eV (6%) from its values on the whole slab in our DFT code, mostly binding more, and 0.19 eV (25%) for one adsorption.", "zero_point_terms": "They are harmonic, from the vibrations of 18 atoms at and around the reacting bonds, with all the others held. Each is for r²SCAN+rVV10's own states, and needn't suit a method whose value is between others. None is given for a value whose free molecule isn't wholly among those atoms. DFT's are from central differences of 0.03 Å, which soften the turning of an X–H, so that a free H₂'s or HF's reads up to about 200i cm⁻¹. "}, "known_errors": ["This sort of step missed our check against measurements. Against 4 measured apparent activation energies, of silanes with silica's OH and of water with Al–CH₃, with zero-point terms added, r²SCAN+rVV10 was off by 0.27 eV on average (31% of their mean size), and too low in 2. On the same structures the error was 0.26 eV (30%) in HSE06-D3(BJ), 0.28 eV (33%) in rev-vdW-DF2, 0.48 eV (56%) in RPBE. Of 5 differences over 0.3 eV between those cases, r²SCAN+rVV10 had the right sign in 3, and was off by 0.45 eV (55%) on average. One reference was measured in supercritical CO₂, and one is our slope through two measured rates. No barrier of a metal precursor, or on a nitride, was checked. As a rough test of energies, one molecule's ligand exchanges in r²SCAN+rVV10 released this share of a whole cycle's measured heat, which includes the film's condensation: 72% for Al₂O₃. These checks, and any counts of repeated searches, are from calculations in our DFT code, another code. On our DFT code's structures for 81 cases, VASP's barriers and energies differed from that code's by a mean 0.016 eV in r²SCAN+rVV10 (1.4% of their mean size), by 0.009 eV or less in HSE06-D3(BJ) and RPBE (under 1%), and by 0.031 eV in rev-vdW-DF2 (3%). In the 38 quickest of 64 cases that were repeated whole, r²SCAN+rVV10's values differed by a median 0.013 eV (1%). But three of those searches ended with another path or site, and had values up to fourfold, or 1.5 eV, apart.", "In 97 random steps of this kind, searched with one potential, a second search with twice the tries found a path more than 0.1 eV lower, or one with no barrier, in 16, where barriers averaged 0.9 eV. Three slower ones hadn't ended, and neither search can find a mechanism that wasn't among its routes.", "In our DFT code, a finer k-mesh moved barriers and reaction energies by under 0.01 eV on average (under 1%), and by 0.17 eV at most.", "Energies are electronic ones, extrapolated to no smearing, with no zero-point, thermal or entropy terms and no spin–orbit coupling. They hold for this slab and coverage, and the slab's size wasn't varied for this case."], "reacting_bonds": {"site_and_mechanism": "at an OH bonded to one Si, with that group's own hydrogen, with H₂O passing the proton on", "bonds_to_form": ["H109–O133", "H134–O124", "Si113–O105"], "bonds_to_break": ["O133–H134", "O105–H109", "Si113–O124"]}, "outcome": "One saddle was found on the path. The path's largest rise is from the adsorbed complex to the products apart.", "values": [{"quantity": "barrier", "definition": "The energy of the saddle less that of the adsorbed complex. The path itself starts 0.37 eV above the latter, and no barrier between those two was calculated.", "eV": {"r²SCAN+rVV10": 1.25, "CCSD(T) on a cluster": 1.47, "HSE06-D3(BJ)": 1.41, "rev-vdW-DF2": 1.22, "RPBE": 1.62, "ωB97M-V on a cluster": 1.4}, "agreement": "The slab's 3 methods with dispersion span 0.19 eV, or 15% of r²SCAN+rVV10's value.", "zero_point_term_to_add_eV": {"r²SCAN+rVV10": -0.06}}, {"quantity": "saddle's energy from the gas", "definition": "The energy of the saddle less that of the reactants apart. It's negative where the saddle lies below the gas's level.", "eV": {"r²SCAN+rVV10": -0.61, "CCSD(T) on a cluster": -0.35, "HSE06-D3(BJ)": -0.43, "rev-vdW-DF2": -0.5, "RPBE": 1.32, "ωB97M-V on a cluster": -0.43}, "agreement": "The slab's 3 methods with dispersion agree on the sign, and span 0.18 eV, or 30% of r²SCAN+rVV10's value. RPBE, without dispersion, has the opposite sign to r²SCAN+rVV10."}, {"quantity": "reverse barrier", "definition": "The energy of the saddle less that of the path's end.", "eV": {"r²SCAN+rVV10": 1.2, "CCSD(T) on a cluster": 1.43, "HSE06-D3(BJ)": 1.38, "rev-vdW-DF2": 1.15, "RPBE": 1.61, "ωB97M-V on a cluster": 1.36}, "agreement": "The slab's 3 methods with dispersion span 0.23 eV, or 19% of r²SCAN+rVV10's value.", "zero_point_term_to_add_eV": {"r²SCAN+rVV10": -0.07}}, {"quantity": "largest rise", "definition": "Each method's own largest rise from one state to a later one, between the reactants and the products, among the states that it calculated. In r²SCAN+rVV10 it's from the adsorbed complex to the products apart.", "eV": {"r²SCAN+rVV10": 1.31, "CCSD(T) on a cluster": 1.47, "HSE06-D3(BJ)": 1.41, "rev-vdW-DF2": 1.23, "RPBE": 1.62, "ωB97M-V on a cluster": 1.4}, "agreement": "The slab's 3 methods with dispersion span 0.18 eV, or 14% of r²SCAN+rVV10's value.", "zero_point_term_to_add_eV": {"r²SCAN+rVV10": -0.16}}, {"quantity": "adsorption energy", "definition": "The energy of the adsorbed complex less that of the reactants apart. It's negative where the gas binds, before it reacts. Only places near the reacting sites were searched.", "eV": {"r²SCAN+rVV10": -1.86, "CCSD(T) on a cluster": -1.82, "HSE06-D3(BJ)": -1.84, "rev-vdW-DF2": -1.72, "RPBE": -0.3, "ωB97M-V on a cluster": -1.83}, "agreement": "The slab's 3 methods with dispersion agree on the sign, and span 0.14 eV, or 8% of r²SCAN+rVV10's value. RPBE, without dispersion, has the same sign as r²SCAN+rVV10."}, {"quantity": "reaction energy", "definition": "The energy of the products apart less that of the reactants apart. It's negative where the step releases energy. The surface after was relaxed from this path's end, and may not be in its lowest form.", "eV": {"r²SCAN+rVV10": -0.54, "CCSD(T) on a cluster": -0.65, "HSE06-D3(BJ)": -0.66, "rev-vdW-DF2": -0.49, "RPBE": -0.05, "ωB97M-V on a cluster": -0.64}, "agreement": "The slab's 3 methods with dispersion agree on the sign, and span 0.17 eV, or 31% of r²SCAN+rVV10's value. RPBE, without dispersion, has the same sign as r²SCAN+rVV10."}, {"quantity": "reaction energy to the lowest product found", "definition": "The same equation's energy, to the lowest product of a separate search over sites and conformers, which a learned potential proposed and DFT relaxed. No path to that product was calculated. This case's series take this value. Its route or site, before it relaxed: at an OH bonded to one Si, with that group's own hydrogen, with H₂O passing the proton on. In it O98 is bonded to Si74 and Si113; Si113 is bonded to O98, O129, O124 and C114.", "eV": {"r²SCAN+rVV10": -0.83, "HSE06-D3(BJ)": -0.94, "rev-vdW-DF2": -0.78, "RPBE": -0.24}, "agreement": "The slab's 3 methods with dispersion agree on the sign, and span 0.16 eV, or 19% of r²SCAN+rVV10's value. RPBE, without dispersion, has the same sign as r²SCAN+rVV10."}, {"quantity": "reaction energy before anything leaves", "definition": "The energy of the path's end less that of the reactants apart.", "eV": {"r²SCAN+rVV10": -1.81, "CCSD(T) on a cluster": -1.77, "HSE06-D3(BJ)": -1.81, "rev-vdW-DF2": -1.65, "RPBE": -0.29, "ωB97M-V on a cluster": -1.79}, "agreement": "The slab's 3 methods with dispersion agree on the sign, and span 0.16 eV, or 9% of r²SCAN+rVV10's value. RPBE, without dispersion, has the same sign as r²SCAN+rVV10."}, {"quantity": "desorption energy of what leaves", "definition": "The energy of the products apart less that of the path's end. It includes the surface's relaxation afterwards, and no barrier to it was searched for.", "eV": {"r²SCAN+rVV10": 1.27, "CCSD(T) on a cluster": 1.13, "HSE06-D3(BJ)": 1.15, "rev-vdW-DF2": 1.16, "RPBE": 0.24, "ωB97M-V on a cluster": 1.15}, "agreement": "The slab's 3 methods with dispersion agree on the sign, and span 0.12 eV, or 9% of r²SCAN+rVV10's value. RPBE, without dispersion, has the same sign as r²SCAN+rVV10.", "zero_point_term_to_add_eV": {"r²SCAN+rVV10": -0.17}}], "rate_constants": {"about": "log₁₀ of rates in s⁻¹ over one saddle at one site, by harmonic transition-state theory. Each takes its method's energies, and r²SCAN+rVV10's quantum vibrations of the atoms that the zero-point terms cover, with those under 50 cm⁻¹ raised to that. The spread is that of the methods with dispersion. It isn't the whole error, since tunnelling, other paths, anharmonic motion and the other atoms' entropy are left out. None is given where a barrier is too low for the theory, or from a molecule that the method binds by under 3kT. They haven't been checked against measurements, and aren't rates of growth or etching.", "tables": [{"of": "From the adsorbed complex over the saddle. The molecule can desorb instead, so this doesn't rank gases by how readily they react.", "rates": [{"celsius": 100, "log10_per_second": {"r²SCAN+rVV10": -4.5, "CCSD(T) on a cluster": -7.6, "HSE06-D3(BJ)": -6.7, "rev-vdW-DF2": -4.1, "RPBE": -9.6, "ωB97M-V on a cluster": -6.6}, "spread_in_decades": 3.5}, {"celsius": 200, "log10_per_second": {"r²SCAN+rVV10": -1.3, "CCSD(T) on a cluster": -3.7, "HSE06-D3(BJ)": -3.0, "rev-vdW-DF2": -1.0, "RPBE": -5.3, "ωB97M-V on a cluster": -2.9}, "spread_in_decades": 2.7}, {"celsius": 300, "log10_per_second": {"r²SCAN+rVV10": 0.8, "CCSD(T) on a cluster": -1.2, "HSE06-D3(BJ)": -0.6, "rev-vdW-DF2": 1.1, "RPBE": -2.5, "ωB97M-V on a cluster": -0.5}, "spread_in_decades": 2.3}, {"celsius": 400, "log10_per_second": {"r²SCAN+rVV10": 2.3, "CCSD(T) on a cluster": 0.6, "HSE06-D3(BJ)": 1.1, "rev-vdW-DF2": 2.5, "RPBE": null, "ωB97M-V on a cluster": 1.1}, "spread_in_decades": 1.9}]}, {"of": "Backwards from the path's end over the saddle. The molecule can desorb instead, so this doesn't rank gases by how readily they react.", "rates": [{"celsius": 100, "log10_per_second": {"r²SCAN+rVV10": -4.1, "CCSD(T) on a cluster": -7.2, "HSE06-D3(BJ)": -6.5, "rev-vdW-DF2": -3.5, "RPBE": null, "ωB97M-V on a cluster": -6.3}, "spread_in_decades": 3.7}, {"celsius": 200, "log10_per_second": {"r²SCAN+rVV10": -1.0, "CCSD(T) on a cluster": -3.5, "HSE06-D3(BJ)": -2.9, "rev-vdW-DF2": -0.5, "RPBE": null, "ωB97M-V on a cluster": -2.8}, "spread_in_decades": 3.0}, {"celsius": 300, "log10_per_second": {"r²SCAN+rVV10": 0.9, "CCSD(T) on a cluster": -1.1, "HSE06-D3(BJ)": -0.6, "rev-vdW-DF2": 1.4, "RPBE": null, "ωB97M-V on a cluster": -0.5}, "spread_in_decades": 2.5}, {"celsius": 400, "log10_per_second": {"r²SCAN+rVV10": 2.3, "CCSD(T) on a cluster": 0.6, "HSE06-D3(BJ)": 1.0, "rev-vdW-DF2": 2.7, "RPBE": null, "ωB97M-V on a cluster": 1.1}, "spread_in_decades": 2.1}]}]}, "notes": ["HSE06-D3(BJ)'s exact exchange is on VASP's coarser grid (PRECFOCK = Fast). "], "states": {"about": "All of these are r²SCAN+rVV10's, unless a key names another method. An atom's number is its place in the cell, and a bonded neighbour is any atom within about 1.3 times the sum of the covalent radii, which at a saddle can be a mere contact. Energies count from the surface before the step, with any arriving gas far away. An imaginary wavenumber is from DFT's curvature along a direction that the optimiser's model gave, so its size is roughly a lower limit. Stiff vibrations are the harmonic ones above 1300 cm⁻¹, of the atoms around the reacting bonds alone. A slab's gap and edges are those of the whole thin slab at its k-points, surface states and underside included, so they aren't the material's own. Where a molecule has no bound empty level, its LUMO is a state of its box. The dipole is the whole cell's, and is positive where its positive end is on top. Bader's charges are from VASP's smooth valence density, in basins that critic2 found, and in tests lay up to 0.23 e from those of our DFT code (about 6% of Si's, and 10% of H's). ", "in_order": [{"state": "the surface before the step", "is": "a minimum", "lengths_Å": {"O105–H109": 0.96}, "stiff_vibrations_per_cm": [3773], "bonded_neighbours_Å": {"O105": "H109 0.96, Si81 1.63", "H109": "O105 0.96"}, "bader_charges_e": {"O105": -1.49, "H109": 0.69}, "gap_eV": {"r²SCAN+rVV10": 6.71, "HSE06-D3(BJ)": 7.75}, "band_edges_from_the_vacuum_eV": {"r²SCAN+rVV10": {"highest_filled": -8.31, "lowest_empty": -1.6}, "HSE06-D3(BJ)": {"highest_filled": -9.2, "lowest_empty": -1.44}}, "dipole_e_Å": -0.1}, {"state": "the first arriving gas", "is": "a molecule of SiC₄H₁₂O₃", "lengths_Å": {"Si113–O124": 1.63}, "bonded_neighbours_Å": {"Si113": "O124 1.63, O119 1.63, O129 1.64, C114 1.85", "O124": "C123 1.42, Si113 1.63"}, "bader_charges_e": {"Si113": 3.12, "O124": -1.39}, "homo_lumo_gap_eV": {"r²SCAN+rVV10": 6.63, "HSE06-D3(BJ)": 7.18}}, {"state": "the second arriving gas", "is": "a molecule of H₂O", "lengths_Å": {"O133–H134": 0.96}, "stiff_vibrations_per_cm": [1629, 3778, 3882], "bonded_neighbours_Å": {"O133": "H134 0.96, H135 0.96", "H134": "O133 0.96"}, "bader_charges_e": {"O133": -1.25, "H134": 0.62}, "homo_lumo_gap_eV": {"r²SCAN+rVV10": 7.19, "HSE06-D3(BJ)": 7.95}}, {"state": "the adsorbed complex", "is": "a minimum off the path, the lowest that was found with the gas whole, which may lie at another site", "energy_eV": -1.86, "lengths_Å": {"H134–O124": 3.57, "O133–H134": 0.98, "Si113–O124": 1.65, "O124–H102": 1.67, "O133–H110": 1.7}, "bonded_neighbours_Å": {"H102": "O98 0.99", "H110": "O106 0.99", "Si113": "O129 1.62, O119 1.64, O124 1.65, C114 1.85", "O124": "C123 1.44, Si113 1.65", "O133": "H135 0.97, H134 0.98", "H134": "O133 0.98"}, "bader_charges_e": {"H102": 0.7, "H110": 0.69, "Si113": 3.1, "O124": -1.38, "O133": -1.32, "H134": 0.67, "sum over the atoms from the gas": 0.07}, "gap_eV": {"r²SCAN+rVV10": 6.19, "HSE06-D3(BJ)": 7.11}, "dipole_e_Å": 0.54}, {"state": "the path's start", "is": "a minimum", "energy_eV": -1.49, "lengths_Å": {"H109–O133": 1.65, "H134–O124": 3.16, "Si113–O105": 3.72, "O133–H134": 0.97, "O105–H109": 0.99, "Si113–O124": 1.63}}, {"state": "the saddle", "is": "a saddle", "energy_eV": -0.61, "lengths_Å": {"H109–O133": 1.14, "H134–O124": 1.73, "Si113–O105": 1.83, "O133–H134": 1.0, "O105–H109": 1.26, "Si113–O124": 1.84}, "angles_deg": {"H134–O133–H109": 93, "O105–H109–O133": 162, "O133–H134–O124": 136, "Si113–O124–H134": 108, "H109–O105–Si113": 106, "O124–Si113–O105": 81}, "bonded_neighbours_Å": {"O105": "Si81 1.64, Si113 1.83", "H109": "O133 1.14", "Si113": "O129 1.69, O119 1.70, O105 1.83, O124 1.84, C114 1.87", "O124": "C123 1.43, Si113 1.84", "O133": "H135 0.99, H134 1.00, H109 1.14", "H134": "O133 1.00"}, "bader_charges_e": {"O105": -1.57, "H109": 0.68, "Si113": 3.11, "O124": -1.33, "O133": -1.34, "H134": 0.71}, "gap_eV": {"r²SCAN+rVV10": 4.82, "HSE06-D3(BJ)": 5.81}, "dipole_e_Å": 0.2}, {"state": "the path's end", "is": "a minimum", "energy_eV": -1.81, "lengths_Å": {"H109–O133": 0.97, "H134–O124": 0.98, "Si113–O105": 1.65, "O133–H134": 1.78, "O105–H109": 2.66, "Si113–O124": 5.02}, "bonded_neighbours_Å": {"O105": "Si81 1.62, Si113 1.65", "H109": "O133 0.97", "Si113": "O119 1.63, O129 1.65, O105 1.65, C114 1.83", "O124": "H134 0.98, C123 1.43", "O133": "H109 0.97, H135 0.97", "H134": "O124 0.98"}, "bader_charges_e": {"O105": -1.63, "H109": 0.63, "Si113": 3.1, "O124": -1.21, "O133": -1.3, "H134": 0.67}, "gap_eV": {"r²SCAN+rVV10": 5.56, "HSE06-D3(BJ)": 6.64}, "dipole_e_Å": 0.02}, {"state": "the surface after the step", "is": "a minimum", "lengths_Å": {"Si113–O105": 1.64}, "stiff_vibrations_per_cm": [1453, 1464, 3026, 3112, 3115], "bonded_neighbours_Å": {"O105": "Si81 1.61, Si113 1.64", "Si113": "O119 1.63, O105 1.64, O129 1.65, C114 1.85"}, "bader_charges_e": {"O105": -1.63, "Si113": 3.11}, "gap_eV": {"r²SCAN+rVV10": 5.82, "HSE06-D3(BJ)": 6.78}, "band_edges_from_the_vacuum_eV": {"r²SCAN+rVV10": {"highest_filled": -7.09, "lowest_empty": -1.28}, "HSE06-D3(BJ)": {"highest_filled": -7.94, "lowest_empty": -1.16}}, "dipole_e_Å": 0.18}, {"state": "the first leaving gas", "is": "a molecule of CH₄O", "lengths_Å": {"H134–O124": 0.96}, "stiff_vibrations_per_cm": [1364, 1465, 1489, 1500, 2983, 3037, 3109, 3800], "bonded_neighbours_Å": {"O124": "H134 0.96, C123 1.42", "H134": "O124 0.96"}, "bader_charges_e": {"O124": -1.16, "H134": 0.6}, "homo_lumo_gap_eV": {"r²SCAN+rVV10": 6.38, "HSE06-D3(BJ)": 7.05}}, {"state": "the second leaving gas", "is": "a molecule of H₂O", "lengths_Å": {"H109–O133": 0.96}, "stiff_vibrations_per_cm": [1635, 3780, 3882], "bonded_neighbours_Å": {"H109": "O133 0.96", "O133": "H135 0.96, H109 0.96"}, "bader_charges_e": {"H109": 0.62, "O133": -1.24}, "homo_lumo_gap_eV": {"r²SCAN+rVV10": 7.2, "HSE06-D3(BJ)": 7.96}}]}, "structures": {"about": "Positions in Å of the reacting groups and the atoms that hold them, with the vacuum along +z. The slab is periodic in its plane, so two bonded atoms may be printed a cell apart. The minima and saddles are r²SCAN+rVV10's.", "the path's start": "Si81 5.08 12.29 12.84; O105 5.12 11.64 14.29; H109 4.42 11.06 14.69; Si113 3.83 14.38 16.46; C114 4.27 14.55 18.25; H115 3.38 14.63 18.88; H116 4.86 13.70 18.61; H117 4.86 15.46 18.42; C118 6.46 14.20 15.79; O119 5.12 14.59 15.50; H120 6.60 13.14 15.57; H121 6.71 14.41 16.84; H122 7.12 14.79 15.15; C123 2.00 12.45 16.92; O124 3.06 12.98 16.14; H125 2.06 12.76 17.97; H126 2.05 11.36 16.87; H127 1.03 12.78 16.51; C128 3.11 16.93 15.95; O129 2.75 15.55 16.02; H130 3.27 17.33 16.96; H131 2.29 17.48 15.49; H132 4.02 17.06 15.36; O133 3.41 9.90 15.29; H134 2.58 10.14 14.85; H135 3.76 9.13 14.82", "the saddle": "Si81 5.12 12.35 12.84; O105 4.86 11.92 14.40; H109 4.71 10.74 14.82; Si113 4.29 13.01 15.74; C114 4.91 12.38 17.39; H115 4.23 11.70 17.92; H116 5.85 11.85 17.24; H117 5.14 13.22 18.05; C118 6.90 13.85 15.60; O119 5.54 14.10 15.37; H120 7.21 12.85 15.30; H121 7.16 13.98 16.66; H122 7.49 14.57 15.02; C123 1.80 12.07 16.63; O124 2.84 11.88 15.67; H125 2.19 12.49 17.57; H126 1.33 11.11 16.84; H127 1.04 12.75 16.24; C128 3.49 15.63 15.99; O129 3.15 14.27 15.69; H130 4.05 15.69 16.92; H131 2.54 16.18 16.09; H132 4.09 16.07 15.19; O133 4.33 9.83 15.41; H134 3.44 10.26 15.61; H135 4.32 9.03 14.83", "the path's end": "Si81 5.05 12.36 12.81; O105 4.76 11.81 14.30; H109 3.10 9.77 14.71; Si113 4.45 12.62 15.70; C114 3.40 11.63 16.83; H115 2.39 11.50 16.43; H116 3.81 10.63 17.01; H117 3.32 12.15 17.78; C118 7.11 12.35 16.23; O119 5.88 13.06 16.35; H120 7.29 12.06 15.19; H121 7.11 11.46 16.86; H122 7.91 13.01 16.55; C123 -0.67 8.78 15.35; O124 0.46 9.58 15.73; H125 -0.67 7.83 15.89; H126 -0.68 8.59 14.27; H127 -1.57 9.34 15.61; C128 4.33 15.30 15.32; O129 3.65 14.03 15.40; H130 4.91 15.47 16.23; H131 3.57 16.07 15.21; H132 5.00 15.33 14.46; O133 3.00 8.94 15.20; H134 1.28 9.05 15.65; H135 3.75 8.41 14.90"}, "run_times": ["search for the step's paths with the learned potential PET-MAD and D3(BJ) (135 atoms): 9,374 s on 16 vCPUs (AMD EPYC).", "first guesses at the step's saddles with the learned potential PET-MAD and D3(BJ) (135 atoms): 636 s on 16 vCPUs (AMD EPYC).", "searches for saddles and their ends with a learned potential, and not DFT, 3 runs (135 atoms): 45 to 349 s each on one shared H100.", "relaxations with a learned potential, and not DFT, 2 runs (126 to 135 atoms): 50 to 51 s each on one shared H100.", "checks of the proposed structures with the learned potential PET-MAD and D3(BJ), 2 runs (135 atoms): 52 to 234 s each on 8 vCPUs (AMD EPYC).", "search for the lowest product with the learned potential PET-MAD and D3(BJ) (135 atoms): 541 s on 16 vCPUs (AMD EPYC).", "single points of a molecule or a capped cluster in HSE06-D3(BJ), ωB97M-V, r²SCAN+rVV10, in a triple-zeta basis, in PySCF, 6 runs (3 to 20 atoms): 9 to 139 s each on 8 vCPUs (AMD EPYC).", "CCSD(T) of a molecule or a capped cluster in a triple-zeta basis, with MP2 in a quadruple-zeta one, in PySCF, 4 runs (3 to 6 atoms): 6 to 17 s each on 8 vCPUs (AMD EPYC).", "CCSD(T) of a molecule or a capped cluster in a triple-zeta basis, with MP2 in a quadruple-zeta one, in PySCF, 2 runs (20 atoms): 379 to 415 s each on 16 vCPUs (AMD EPYC).", "single points of a molecule or a capped cluster in HSE06-D3(BJ), ωB97M-V, r²SCAN+rVV10, in a triple-zeta basis, in PySCF, 3 runs (29 atoms): 155 to 206 s each on 16 vCPUs (AMD EPYC).", "CCSD(T) of a molecule or a capped cluster in a triple-zeta basis, with MP2 in a quadruple-zeta one, in PySCF, in which at least one calculation stopped for want of memory, 3 runs (29 atoms): 59 to 74 s each on 16 vCPUs (AMD EPYC).", "CCSD(T) of a molecule or a capped cluster in a triple-zeta basis, with MP2 in a quadruple-zeta one, in PySCF, 3 runs (29 atoms): 1,214 to 1,838 s each on 32 vCPUs (AMD EPYC)."]}